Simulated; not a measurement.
{"formula": "Li5SbSe4", "space_group": "Immm", "property": "relaxed structure and formation energy", "method": {"name": "r²SCAN", "program": "dft", "known_error": "On compounds other than oxides and halides in our tests, it missed measured formation enthalpies by 0.06 eV per atom and volumes by 1.6% on average. Its competing phases and elements may have used any of our builds. Put on one zero, their energies agreed within 0.13 meV per atom in nine of ten, but about one magnetic run in fifty ended in another state."}, "notes": ["A learned potential took the relaxation's first steps, and DFT finished it. No distortion of lower symmetry was looked for, except any that an order of spins or orbitals brings, so the crystal may be unstable against one.", "The values with spin–orbit coupling rest on a further run, with no atom moved. All the others leave it out.", "The hull is built from a list of measured and predicted phases of these elements, in the same method. Most of those were relaxed by a learned potential and then loosely by DFT, which in a few left the potential's cell as it was.", "A label such as Li1 counts that element's sites, in the structure's order.", "The formation energy is relative to bcc Li, rhombohedral Sb and trigonal Se.", "Our list of phases has no other structure of this formula, so none was compared.", "The gap in r²SCAN is typically 20 to 30% too narrow, by our tests."], "values": {"formation_energy_eV_per_atom": -1.087, "energy_above_hull_meV_per_atom": 58, "cohesive_energy_eV_per_atom": 3.14, "band_gap_eV": 1.26, "gap_is_direct": false, "least_direct_gap_eV": 1.62, "density_g_per_cm3": 3.69, "volume_Å3_per_atom": 21.28, "magnetic_order": "none", "formation_energy_with_spin_orbit_eV_per_atom": -1.083, "band_gap_with_spin_orbit_eV": 1.21, "least_direct_gap_with_spin_orbit_eV": 1.56, "dimensions_of_bonding": 3, "is_polar": false, "nearest_neighbours_Å": {"Li–Se": 2.53, "Sb–Se": 2.87}, "neighbours": {"Li1": "4 Se at 2.68 Å [LiSe₄ square, angles 81 to 99°]", "Li2": "4 Se (1 at 2.53, 2 at 2.60 and 1 at 2.67 Å) [LiSe₄ tetrahedron, angles 103 to 113°]", "Sb": "6 Se (4 at 2.87 and 2 at 2.95 Å) [SbSe₆ octahedron]", "Se1": "4 Li (2 at 2.53 and 2 at 2.68 Å) and 2 Sb at 2.87 Å", "Se2": "6 Li (4 at 2.60 and 2 at 2.67 Å) and 1 Sb at 2.95 Å"}, "shortest_distances_of_other_pairs_Å": {"Li–Li": 2.91, "Li–Sb": 3.57}, "lowest_mixture_of_other_formulas": [{"formula": "Li2Se", "space_group": "Fm-3m", "share_of_atoms": 0.6, "formation_energy_eV_per_atom": -1.429, "structure_is_from": "the Materials Project"}, {"formula": "LiSbSe2", "space_group": "C2/c", "share_of_atoms": 0.4, "formation_energy_eV_per_atom": -0.718, "structure_is_by_analogy": true}], "energy_above_that_mixture_meV_per_atom": 58}, "structure": {"cell": {"a": 4.084, "b": 7.508, "c": 13.882}, "sites": [["Li", "2a", 0, 0, 0], ["Li", "8l", 0, 0.2059, 0.3207], ["Sb", "2d", 0.5, 0, 0.5], ["Se", "4h", 0, 0.2688, 0.5], ["Se", "4j", 0.5, 0, 0.2872]], "relaxed_in": "r²SCAN", "before_relaxation": {"source": "a calculated one from the Alexandria database", "space_group": "Immm", "cell": {"a": 4.107, "b": 7.526, "c": 13.98}, "sites": [["Li", "2a", 0, 0, 0], ["Li", "8l", 0, 0.2058, 0.3209], ["Sb", "2d", 0.5, 0, 0.5], ["Se", "4h", 0, 0.2702, 0.5], ["Se", "4j", 0.5, 0, 0.2873]]}}, "notes_on_the_results": {"notes": ["Through its 4 Se, Li1 shares edges with 2 Li and 2 Sb, and corners with 8 Li (Li–Se–Li 97°) and 4 Sb. Through its 4 Se, Li2 shares edges with 3 Li and 2 Sb, and corners with 12 Li (Li–Se–Li 97 to 159°) and 1 Sb. Through its 6 Se, Sb shares edges with 10 Li and 2 Sb, and corners with 8 Li.", "The relaxed crystal is itself among the listed phases, one from Alexandria.", "No moments survive from a start with parallel spins.", "The band gap is indirect, from a point near k = (0.16, 0.5, 0.47) to the zone-boundary point k = (0, 0.5, 0.5). At their nearest, the two edges' k-points lie 0.24 Å⁻¹ apart. The least direct gap lies at the zone-boundary point k = (0, 0.5, 0.5). Here k is in the reciprocal axes of the conventional cell."]}, "run_times": {"relaxation_and_ground_state": ["The learned potential PET-MAD, first guess at the structure, which DFT may not use (10 atoms): 9 s on 4 vCPUs (AMD EPYC).", "r²SCAN single point, 3 runs (10 atoms): from 8 s (45 k-points) to 13 s (192 k-points) on 4 vCPUs (Intel Xeon), summing to 34 s.", "r²SCAN relaxation (10 atoms, 48 k-points, 5 steps): 12 s on 4 vCPUs (Intel Xeon).", "r²SCAN single point with band energies, 3 runs (10 atoms, 48 k-points): from 10 s (bands at 15 k-points) to 19 s (bands at 64 k-points) on 4 vCPUs (Intel Xeon), summing to 45 s.", "r²SCAN+SOC single point with band energies (10 atoms, 45 k-points, bands at 11 k-points): 9 s on 16 vCPUs (AMD EPYC).", "Together these used 9.1 vCPU-minutes."]}}